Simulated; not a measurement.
{"formula": "Ti2AuZn3", "space_group": "Fmmm", "property": "relaxed structure and formation energy", "method": {"name": "r²SCAN", "program": "our DFT code", "known_error": "On alloys and other crystals with few anions or none in our tests, it missed measured formation enthalpies by 0.05 eV per atom and volumes by 1.5% on average. Its competing phases and elements may have used any of our builds. Put on one zero, their energies agreed within 0.13 meV per atom in nine of ten, but about one magnetic run in fifty ended in another state."}, "notes": ["A learned potential took the relaxation's first steps, and DFT finished it. No distortion of lower symmetry was looked for, except any that an order of spins or orbitals brings, so the crystal may be unstable against one.", "The values with spin–orbit coupling rest on a further run, with no atom moved and the spins started along c. All the others leave it out. In our tests on six compounds, our DFT code and VASP differed by 0.01 eV per atom on average in the coupling's effect on the formation energy.", "The hull is built from a list of measured and predicted phases of these elements, in the same method. Most of those were relaxed by a learned potential and then loosely by DFT, which in a few left the potential's cell as it was.", "In our tests the cohesive energies of 22 transition metals missed by 0.4 eV per atom on average, and a compound carries its elements' errors in proportion.", "The states at the Fermi level are averaged over about 0.1 eV.", "A label such as Ti1 counts that element's sites, in the structure's order.", "The formation energy is relative to ω-Ti (lower in r²SCAN than its usual form), fcc Au and hcp Zn.", "Our list of phases has no other structure of this formula, so none was compared.", "r²SCAN can give a metal moments that are too large, or that the real one lacks, and can choose the wrong order."], "caution": "Some of these results are doubtful; see the notes after them.", "values": {"formation_energy_eV_per_atom": -0.311, "energy_above_hull_meV_per_atom": 35, "cohesive_energy_eV_per_atom": 3.18, "band_gap_eV": 0.0, "states_at_fermi_level_per_eV_per_atom": 0.44, "unenhanced_sommerfeld_coefficient_mJ_per_K2_per_mol_of_atoms": 1.04, "density_g_per_cm3": 8.72, "volume_Å3_per_atom": 15.51, "magnetic_order": "antiferromagnetic", "kind_of_order_is_decided_in_this_method": false, "net_moment_μB_per_formula_unit": 0.0, "formation_energy_with_spin_orbit_eV_per_atom": -0.326, "band_gap_with_spin_orbit_eV": 0.0, "states_at_fermi_level_with_spin_orbit_per_eV_per_atom": 0.45, "dimensions_of_bonding": 3, "is_polar": false, "nearest_neighbours_Å": {"Zn–Zn": 2.44, "Au–Zn": 2.55, "Ti–Ti": 2.83}, "neighbours": {"Ti1": "2 Ti at 2.88 Å, 4 Au at 2.88 Å and 8 Zn (4 at 2.90 and 4 at 2.91 Å)", "Ti2": "2 Ti at 2.83 and 2.92 Å, 10 Zn (4 at 2.84, 2 at 2.85 and 4 at 2.89 Å) and 2 Au at 2.87 Å", "Au": "5 Zn (3 at 2.55 and 2 at 2.88 Å) and 6 Ti (2 at 2.87 and 4 at 2.88 Å)", "Zn1": "2 Zn at 2.44 Å, 3 Au (1 at 2.55 and 2 at 2.88 Å) and 6 Ti (2 at 2.85 and 4 at 2.90 Å)", "Zn2": "4 Zn (2 at 2.44 and 2 at 2.88 Å), 1 Au at 2.55 Å and 6 Ti (2 at 2.84, 2 at 2.89 and 2 at 2.91 Å)"}, "shortest_distances_of_other_pairs_Å": {"Au–Au": 3.81}, "lowest_mixture_of_other_formulas": [{"formula": "TiZn2", "space_group": "P6_3/mmc", "share_of_atoms": 0.5, "formation_energy_eV_per_atom": -0.29, "structure_is_from": "the Materials Project"}, {"formula": "TiAuZn", "space_group": "P6_3/mmc", "share_of_atoms": 0.5, "formation_energy_eV_per_atom": -0.401, "structure_is_by_analogy": true}], "energy_above_that_mixture_meV_per_atom": 35}, "structure": {"cell": {"a": 5.75, "b": 8.637, "c": 14.991}, "sites": [["Ti", "8f", 0.25, 0.25, 0.25], ["Ti", "8g", 0.2462, 0, 0], ["Au", "8i", 0, 0, 0.1666], ["Zn", "8i", 0, 0, 0.3369], ["Zn", "16m", 0, 0.2448, 0.4187]], "relaxed_in": "r²SCAN", "before_relaxation": {"source": "a calculated one from the Alexandria database", "space_group": "Fmmm", "cell": {"a": 5.586, "b": 8.827, "c": 15.301}, "sites": [["Ti", "8f", 0.25, 0.25, 0.25], ["Ti", "8g", 0.2494, 0, 0], ["Au", "8i", 0, 0, 0.1664], ["Zn", "8i", 0, 0, 0.3368], ["Zn", "16m", 0, 0.2452, 0.4185]]}}, "notes_on_the_results": {"notes": ["The magnetic order is undecided, since the lowest states are too close to rank with confidence."]}, "run_times": {"relaxation_and_ground_state": ["The learned potential PET-MAD, first guess at the structure, which DFT may not use (12 atoms): 13 s on 4 vCPUs (Intel Xeon).", "Our DFT code, r²SCAN single point, 7 runs (12 atoms): from 10 s (189 k-points, light settings) to 24 s (189 k-points, spin-polarised, light settings) on 4 vCPUs (AMD EPYC), summing to 2.1 min.", "Our DFT code, r²SCAN single point, 12 runs (spin-polarised): from 20 s (12 atoms, 480 k-points) to 73 s (24 atoms, 240 k-points) on 16 vCPUs, summing to 7.3 min.", "Our DFT code, r²SCAN relaxation, 4 runs (spin-polarised, 5 steps): from 18 s (12 atoms, 245 k-points) to 1.8 min (24 atoms, 120 k-points) on 16 vCPUs (AMD EPYC), summing to 4.0 min.", "Our DFT code, r²SCAN single point, 7 runs (spin-polarised, light settings): from 28 s to 1.8 min (both of those: 24 atoms, 96 k-points) on 16 vCPUs (AMD EPYC), summing to 7.7 min.", "Our DFT code, r²SCAN single point with band energies (24 atoms, 240 k-points, bands at 142 k-points, spin-polarised): 1.9 min on 16 vCPUs (AMD EPYC).", "Our DFT code, r²SCAN single point with density of states (24 atoms, 48 k-points, 384-point k-mesh for the density of states, spin-polarised): 51 s on 16 vCPUs (AMD EPYC).", "Our DFT code, r²SCAN+SOC single point with density of states (24 atoms, 48 k-points, 384-point k-mesh for the density of states): 2.2 min on 16 vCPUs (AMD EPYC).", "Together these used 6.5 vCPU-hours."]}}